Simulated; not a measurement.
{"formula": "Y2NiPdAl4", "space_group": "Amm2", "property": "electric field gradients and quadrupole couplings", "method": {"name": "r²SCAN", "program": "our DFT code", "known_error": "In our tests on 74 crystals, 83 quadrupole couplings of various elements lay typically 10% from the measured ones, and within 25% four times in five, though small ones can be far off."}, "notes": ["The gradients are for atoms at rest. Vzz is the tensor's principal value of largest size. A coupling is the size of eQVzz/h, for the isotope's tabulated quadrupole moment Q (Stone, IAEA, INDC(NDS)-0833, 2021). A site's number counts its element's sites in the structure's order.", "The gradient at Pd is what is left of large parts that cancel. In our repeats of gradients over 0.3 × 10²¹ V/m² that passed our other checks, our DFT code's and VASP's sizes differed by over a quarter at 3 of 36 sites of Pd and 12 of 55 of Pt.", "The gradient at Ni is less sure than the known error says. In our repeats of gradients over 0.3 × 10²¹ V/m² that passed our other checks, our DFT code's and VASP's sizes differed by over a quarter at 17 of 48 sites of Ni and 12 of 44 of Ir, against 4% of all others."], "caution": "Some of these results are doubtful; see the notes after them.", "values": {"sites": {"Y1": {"Vzz_1e21_V_per_m2": -7.17, "asymmetry": 0.84}, "Y2": {"Vzz_1e21_V_per_m2": -7.61, "asymmetry": 0.73}, "Ni": {"Vzz_1e21_V_per_m2": 3.04, "asymmetry": 0.3, "isotope": "61Ni", "quadrupole_coupling_size_MHz": 11.9, "highest_NQR_line_MHz": 6.05}, "Pd": {"Vzz_1e21_V_per_m2": 3.82, "asymmetry": 0.25, "isotope": "105Pd", "quadrupole_coupling_size_MHz": 61.0, "highest_NQR_line_MHz": 18.1}, "Al1": {"Vzz_1e21_V_per_m2": 2.26, "asymmetry": 0.1, "Vzz_axis": "along c", "isotope": "27Al", "quadrupole_coupling_size_MHz": 8.03, "highest_NQR_line_MHz": 2.4}, "Al2": {"Vzz_1e21_V_per_m2": 2.03, "asymmetry": 0.26, "Vzz_axis": "at 61° to its shortest bond (to Ni)", "isotope": "27Al", "quadrupole_coupling_size_MHz": 7.19, "highest_NQR_line_MHz": 2.13}}}, "structure": {"cell": {"a": 6.92, "b": 4.129, "c": 10.339}, "sites": [["Y", "2a", 0, 0, 0], ["Y", "2b", 0.5, 0, 0.1246], ["Ni", "2a", 0, 0, 0.2745], ["Pd", "2b", 0.5, 0, 0.8467], ["Al", "4c", 0.1883, 0, 0.7168], ["Al", "4c", 0.2956, 0, 0.4038]], "relaxed_in": "r²SCAN", "starting_structure": "a calculated one from the Open Quantum Materials Database"}, "ground_state": {"method": "r²SCAN", "program": "our DFT code", "energy_above_hull_meV_per_atom": 9, "magnetic_order": "none"}, "notes_on_the_results": {"notes": ["By Löwdin's projections, Al1's p orbital along the axis of Vzz holds 0.75 electrons, and the two across it 0.85 each on average; Al2's p orbital along the axis of Vzz holds 0.74 electrons, and the two across it 0.82 each on average. These counts move charge from anions to cations, so they compare only between sites with like neighbours, and to about 0.03 electron. In our tests an imbalance of under 0.2 electron followed the gradient poorly.", "At Y1, Y2, Ni and Pd, a coarser mesh of k-points may change the gradient by up to a quarter, or by 0.04 × 10²¹ V/m² where it is small.", "Where the asymmetry is near 1, Vzz's sign and axis say little."]}, "run_times": {"this_property": ["Our DFT code, r²SCAN single point with electric field gradients, 2 runs (8 atoms): 19 s (1,344 k-points) and 22 s (2,700 k-points) on 16 vCPUs (AMD EPYC).", "Our DFT code, r²SCAN single point (8 atoms, 576 k-points): 34 s on 4 vCPUs (AMD EPYC).", "Together these used 13 vCPU-minutes."]}}